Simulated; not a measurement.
{"formula": "Li2BeF4", "space_group": "R-3", "property": "relaxed structure and ground state", "method": {"name": "revPBE+D3", "program": "dft", "in_general": "The crystal is relaxed with density functional theory in a plane-wave PAW code, using revPBE+D3, with spin. That is revPBE, a GGA functional, with the D3(BJ) correction for dispersion forces. DFT starts from a learned potential's guess (PET-MAD or PET-OMat) where that lies near the starting structure, and from the starting structure too where the guess goes far. A few collinear magnetic orders are tried wherever a moment survives, and the relaxation keeps the starting symmetry unless such an order lowers it. All this is at 0 K, for perfectly ordered crystals, without zero-point energy, spin–orbit coupling or a Hubbard U."}, "values": {"volume_Å3_per_atom": 11.06, "density_g_per_cm3": 2.12, "formation_energy_eV_per_atom": -3.027, "band_gap_eV": 8.03, "least_direct_gap_eV": 8.04, "magnetic_order": "none"}, "structure": {"cell": {"a": 13.39, "c": 8.975}, "sites": [["Li", "18f", 0.0169, 0.2077, 0.085], ["Li", "18f", 0.0214, 0.2155, 0.4187], ["Be", "18f", 0.0156, 0.2118, 0.7505], ["F", "18f", 0.0061, 0.3237, 0.7515], ["F", "18f", 0.0753, 0.2032, 0.8962], ["F", "18f", 0.0825, 0.2094, 0.607], ["F", "18f", 0.1055, 0.2164, 0.2522]], "relaxed_in": "revPBE+D3", "starting_structure": "a measured one from the Crystallography Open Database", "before_relaxation": {"space_group": "R-3", "cell": {"a": 13.29, "c": 8.91}, "sites": [["Li", "18f", 0.0163, 0.2073, 0.0849], ["Li", "18f", 0.0215, 0.2154, 0.4184], ["Be", "18f", 0.0155, 0.2117, 0.7507], ["F", "18f", 0.0059, 0.3232, 0.7514], ["F", "18f", 0.075, 0.2035, 0.8959], ["F", "18f", 0.0818, 0.2092, 0.6077], ["F", "18f", 0.1058, 0.2163, 0.2519]]}}, "measured": ["Measured at an unlisted temperature: a = 13.290 Å and c = 8.910 Å (Burns and Gordon, Acta Crystallographica 20, 135, 1966; COD 2310361). The relaxed volume is 2.2% larger. In the measured cell, the relaxed fractional coordinates put every atom within 0.01 Å of its measured place."], "notes_on_the_results": {"notes": ["Relaxed Li₂BeF₄: space group R-3, 42 atoms in the primitive cell, 11.06 Å³ per atom, 2.12 g/cm³", "Neighbours: Li1 and Li2 have 4 F at 1.86 to 1.91 Å [LiF₄ tetrahedron, angles 104 to 118°]. Be has 4 F (2 at 1.57 and 2 at 1.58 Å) [BeF₄ tetrahedron]. F1, F2, F3 and F4 have 1 Be at 1.57 to 1.58 Å and 2 Li at 1.86 to 1.91 Å. The shortest Li–Be distance is 2.98 Å and Li–Li 3.00 Å.", "Formation energy: −3.027 eV per atom, from bcc Li (space group Im-3m), hcp Be (space group P6_3/mmc) and F₂ molecules.", "Magnetism: no moments survive from a start with parallel spins.", "Band gap (revPBE+D3): 8.03 eV, indirect, from a point near k = (0.05, −0.04, 0.37) to Γ. At their nearest, the two edges' k-points lie 0.26 Å⁻¹ apart. The least direct gap is 8.04 eV, at Γ. Here k is in the reciprocal axes of the conventional cell."]}, "run_times": {"this_calculation": ["The learned potential PET-MAD, first guess at the structure, which DFT may not use (42 atoms): 11 s on 4 vCPUs (AMD EPYC).", "revPBE+D3 single point (42 atoms, 3×3×3 k-mesh, spin-polarised): 10 s on 4 vCPUs (AMD EPYC).", "revPBE+D3 single point (42 atoms, 5×5×5 k-mesh): 6 s on 16 vCPUs (AMD EPYC).", "revPBE+D3 relaxation (42 atoms, 3×3×3 k-mesh, 6 steps): 9 s on 16 vCPUs (Intel Xeon).", "revPBE+D3 single point with band energies, 3 runs (42 atoms, 3×3×3 k-mesh): from 8 s (bands at 19 k-points) to 12 s (bands at 47 k-points) on 16 vCPUs (Intel Xeon), summing to 29 s.", "s-dftd3, D3 dispersion energies at several volumes (42 atoms): 2 s on 4 vCPUs (AMD EPYC).", "Together these used 13 vCPU-minutes."]}}